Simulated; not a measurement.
{"material": "GaN with Mg on 16.7% of the cation sites and Zr on 16.7% of the cation sites, as a (0001) film at -2% biaxial strain", "series": ["GaN with 8 Mg on cation sites and 8 X on cation sites, in a cell of 48 formula units, as a film at -2% strain: the element X changes", "GaN with n Mg on cation sites and n Zr on cation sites, in a cell of 48 formula units, as a film at -2% strain: the number n changes", "GaN with 8 Mg on cation sites and 8 Zr on cation sites, in a cell of 48 formula units, as a film: the strain changes", "GaN with 8 X on cation sites and 8 Zr on cation sites, in a cell of 48 formula units, as a film at -2% strain: the element X changes"], "method": "Plane-wave PAW DFT in our DFT code, with static nuclei, in a neutral periodic cell of 48 formula units, Ga32Mg8Zr8N48. Structures were searched with the learned potential PET-MAD, which also proposed the steps, and relaxed on r²SCAN+rVV10's forces at the k-point (¼, ¼, ¼). Values in r²SCAN, PBEsol and LDA are each relaxed again in that functional, on its own lattice, and HSE06's are single points on the r²SCAN+rVV10 structures. Energies, gaps and charges are taken on four k-points that include Γ, after a search for lower electronic states, which also tries spin in the main method, and in the others if the gap is narrow. A gap is between the last filled and the first empty level there, a defect's included. The smooth cutoff is centred at 570 eV, or 510 eV in HSE06. The film is a bulk cell with no surfaces, whose plane is held at this strain from the same composition's stress-free wurtzite phase (positive is tensile). Its height is free. The cations are in one fixed quasi-random arrangement. Coordinations are Hoppe's effective ones, with their weighted bond lengths. The layered structure is the wurtzite's own cell, relaxed with each column's mean buckling held at zero, so it needn't be a minimum. Two cells' levels are lined up by the mean electrostatic potential at their N atoms. There is no vibrational, surface or interface energy.", "known_errors": ["The checks against measurements give mean differences, for r²SCAN+rVV10 unless another method is named. Our marks were set beforehand. A value's is in brackets, and changes between compositions or stresses have to be within 50% of their size, with 80% going the right way.", "The lattice constant a, against AlScN and GaScN films: 0.8% off on 13 values (mark 1%); the changes are 31% off; 9 of 9 go the right way. This met our marks.", "The ratio c/a, against AlScN, AlBN, GaScN and ZnMgO films: 0.9% off on 20 values (mark 1.5%); the changes are 33% off; 12 of 12 go the right way. This met our marks.", "The HSE06 gap, against AlScN, AlBN, AlYN and ZnMgO films: 12% off on 13 values (mark 10%); the changes are 39% off; 7 of 8 go the right way. This missed our marks.", "The dopant's share past which rock salt is lower than wurtzite, against where it first appears in films: 33% off on 4 values (mark 25%). This missed our marks. It's 49% against 35 to 40% in AlScN, 37% against 58% in ZnMgO, and 19% against 30% in AlCrN.", "Other dopants weren't checked, nor the effects of vacancies or strain.", "VASP's r²SCAN+rVV10 differs by 1% on 7 energies (of 339 meV per formula unit on average).", "In undoped crystals, on 33 energies (of 350 meV per formula unit on average), the differences from the RPA are 3% for r²SCAN+rVV10, 5% for r²SCAN, 9% for PBEsol, 6% for LDA and 4% for HSE06.", "A doped cell's stress-free phases are searched twice, the second time harder. So a lower form may remain.", "Another quasi-random arrangement of the dopants changed 36 energies between phases by 5% on average, and 27 meV per formula unit at most."], "energy_over_the_wurtzite_phase_meV_per_formula_unit": {"layered hexagonal (held flat)": {"r²SCAN+rVV10": 447.4, "r²SCAN": 441.1, "PBEsol": 423.9, "LDA": 443.2, "HSE06": 444.6, "methods_agree_on_the_sign": "yes"}}, "lowest_of_these": {"r²SCAN+rVV10": "wurtzite", "r²SCAN": "wurtzite", "PBEsol": "wurtzite", "LDA": "wurtzite", "HSE06": "wurtzite"}, "changes": {"from": "GaN with Mg on 16.7% of the cation sites and Zr on 16.7% of the cation sites, as a (0001) film at 0% biaxial strain", "the layered hexagonal (held flat) phase's energy over the wurtzite phase's, in meV per formula unit": {"r²SCAN+rVV10": 113.6, "r²SCAN": 105.7, "PBEsol": 109.8, "LDA": 117.3, "HSE06": 107.8, "methods_agree_on_the_sign": "yes"}, "the wurtzite phase's gap, in eV": {"r²SCAN+rVV10": 0.01, "r²SCAN": 0.02, "PBEsol": 0.01, "LDA": 0.0, "HSE06": 0.02, "methods_agree_on_the_sign": "too close to tell"}, "the wurtzite phase's last filled and first empty levels, in eV": {"HSE06": [0.05, 0.07]}}, "phases": {"wurtzite": {"search": "PET-MAD relaxed 17 starts, of which 17 kept this phase, and r²SCAN+rVV10 refined 1.", "r²SCAN+rVV10": {"a_A": 3.221, "c_A": 5.3, "c_over_a": 1.646, "mean_u": 0.3763, "least_and_most_buckling_of_a_column_A": [0.51, 0.73], "volume_per_cation_site_A3": 23.81, "by_element": {"Ga": {"coordination": 3.9, "bond_A": 1.941, "bader_charge_e": 1.65}, "Mg": {"coordination": 4.0, "bond_A": 2.043, "bader_charge_e": 1.69}, "Zr": {"coordination": 3.9, "bond_A": 2.05, "bader_charge_e": 2.28}, "N": {"coordination": 3.9, "bond_A": 1.972, "bader_charge_e": -1.76}}, "mean_stress_in_the_plane_GPa": -6.7}, "r²SCAN": {"a_A": 3.227, "c_A": 5.313}, "PBEsol": {"a_A": 3.224, "c_A": 5.31}, "LDA": {"a_A": 3.195, "c_A": 5.261}, "gap_eV": {"r²SCAN+rVV10": 2.16, "r²SCAN": 2.17, "PBEsol": 1.7, "LDA": 1.84, "HSE06": 2.96}}, "layered hexagonal (held flat)": {"r²SCAN+rVV10": {"a_A": 3.221, "c_A": 5.11, "c_over_a": 1.586, "mean_u": 0.5, "least_and_most_buckling_of_a_column_A": [0.0, 0.0], "volume_per_cation_site_A3": 22.96, "by_element": {"Ga": {"coordination": 3.1, "bond_A": 1.836, "bader_charge_e": 1.67}, "Mg": {"coordination": 3.4, "bond_A": 1.956, "bader_charge_e": 1.7}, "Zr": {"coordination": 3.9, "bond_A": 2.023, "bader_charge_e": 2.3}, "N": {"coordination": 3.1, "bond_A": 1.877, "bader_charge_e": -1.78}}, "mean_stress_in_the_plane_GPa": -27.5}, "r²SCAN": {"a_A": 3.227, "c_A": 5.192}, "PBEsol": {"a_A": 3.224, "c_A": 5.12}, "LDA": {"a_A": 3.195, "c_A": 5.057}, "gap_eV": {"r²SCAN+rVV10": 2.01, "r²SCAN": 1.99, "PBEsol": 1.59, "LDA": 1.66, "HSE06": 2.75}, "last_filled_and_first_empty_levels'_shifts_from_the_wurtzite_phase_eV": {"HSE06": [0.35, 0.14]}}}, "r²SCAN+rVV10_structure_of_the_wurtzite_phase": {"cell_A": [[9.663, 0.0, 0.0], [0.0, 11.158, 0.0], [0.0, 0.0, 10.601]], "fractional_positions": {"Ga": "0.9934 0.0071 0.9959; 0.1683 0.2419 0.0002; 0.0036 0.1621 0.2483; 0.9954 0.0058 0.5014; 0.1631 0.2477 0.5028; 0.0004 0.1682 0.7483; 0.1683 0.4101 0.7470; 0.9958 0.6713 0.2591; 0.1635 0.9293 0.2512; 0.9981 0.4968 0.5127; 0.9913 0.6668 0.7462; 0.1673 0.9292 0.7494; 0.3290 0.1660 0.2552; 0.5027 0.4061 0.2534; 0.5053 0.2437 0.5047; 0.3361 0.4952 0.0020; 0.5046 0.7549 0.9884; 0.5026 0.9273 0.2545; 0.5105 0.7588 0.5095; 0.4977 0.9158 0.7489; 0.8312 0.2401 0.9925; 0.6677 0.1573 0.2552; 0.6686 0.9977 0.5020; 0.8335 0.2442 0.5059; 0.6663 0.1622 0.7424; 0.8272 0.4118 0.7457; 0.6601 0.5017 0.9906; 0.8345 0.9232 0.2526; 0.6724 0.5001 0.5115; 0.8317 0.7556 0.5069; 0.6677 0.6682 0.7505; 0.8352 0.9212 0.7525", "Mg": "0.1677 0.4079 0.2513; 0.3378 0.0014 0.9996; 0.3380 0.0069 0.4959; 0.3336 0.1617 0.7418; 0.5017 0.4140 0.7472; 0.3385 0.6656 0.7602; 0.6690 0.9937 0.9948; 0.8256 0.7577 0.9953", "Zr": "0.9974 0.4936 0.9920; 0.1545 0.7622 0.9884; 0.1678 0.7598 0.5118; 0.5021 0.2465 0.9968; 0.3327 0.6700 0.2336; 0.3363 0.4934 0.4991; 0.8345 0.4078 0.2551; 0.6697 0.6703 0.2499", "N": "0.9975 0.0013 0.1847; 0.1641 0.2407 0.1834; 0.9973 0.1684 0.4340; 0.1551 0.4161 0.4435; 0.9986 0.0043 0.6841; 0.1575 0.2512 0.6839; 0.0003 0.1722 0.9344; 0.1759 0.4108 0.9361; 0.9977 0.5083 0.1892; 0.1522 0.7590 0.1908; 0.9952 0.6631 0.4446; 0.1551 0.9232 0.4333; 0.9975 0.4983 0.6977; 0.1582 0.7542 0.7060; 0.9902 0.6619 0.9292; 0.1590 0.9317 0.9327; 0.3339 0.0003 0.1984; 0.5034 0.2436 0.1971; 0.3327 0.1826 0.4362; 0.5190 0.4123 0.4360; 0.3333 0.9879 0.6843; 0.5090 0.2453 0.6828; 0.3298 0.1714 0.9368; 0.4975 0.4223 0.9416; 0.3432 0.4921 0.1917; 0.5047 0.7625 0.1805; 0.3418 0.6731 0.4332; 0.5107 0.9132 0.4353; 0.3245 0.4981 0.6861; 0.5075 0.7493 0.6873; 0.3321 0.6642 0.9645; 0.4992 0.9101 0.9298; 0.6689 0.9989 0.1922; 0.8331 0.2389 0.1814; 0.6714 0.1639 0.4383; 0.8351 0.4145 0.4498; 0.6690 0.9968 0.6849; 0.8340 0.2480 0.6875; 0.6732 0.1649 0.9264; 0.8199 0.4083 0.9356; 0.6636 0.4942 0.1824; 0.8405 0.7565 0.1941; 0.6710 0.6652 0.4451; 0.8357 0.9170 0.4388; 0.6745 0.5052 0.6897; 0.8327 0.7536 0.6887; 0.6610 0.6623 0.9368; 0.8441 0.9216 0.9307"}}, "run_times": ["one phase's search with PET-MAD, and its r²SCAN+rVV10 relaxations in our DFT code, 2 runs (96 atoms): 155 to 225 s each on 8 vCPUs (AMD EPYC).", "one phase's r²SCAN+rVV10 relaxations in our DFT code as a clamped film, with starts and steps from PET-MAD (96 atoms): 124 s on 8 vCPUs (AMD EPYC).", "one route's r²SCAN+rVV10 relaxations and elastic bands in our DFT code, with starts and steps from PET-MAD (96 atoms): 1,100 s on 8 vCPUs (AMD EPYC 9755).", "r²SCAN+rVV10 single points in our DFT code, with a search for lower electronic states and Bader charges (96 atoms): 773 s on 8 vCPUs (AMD EPYC 9755).", "the phases, bands and saddle relaxed again in r²SCAN, in our DFT code, with steps from PET-MAD (96 atoms): 880 s on 8 vCPUs (AMD EPYC 9755).", "r²SCAN single points in our DFT code, with a search for lower electronic states (96 atoms): 353 s on 8 vCPUs (AMD EPYC 9755).", "the phases, bands and saddle relaxed again in PBEsol, in our DFT code, with steps from PET-MAD (96 atoms): 742 s on 8 vCPUs (AMD EPYC 9755).", "PBEsol single points in our DFT code, with a search for lower electronic states (96 atoms): 132 s on 8 vCPUs (AMD EPYC 9755).", "the phases, bands and saddle relaxed again in LDA, in our DFT code, with steps from PET-MAD (96 atoms): 760 s on 8 vCPUs (AMD EPYC 9755).", "LDA single points in our DFT code, with a search for lower electronic states (96 atoms): 91 s on 8 vCPUs (AMD EPYC 9755).", "HSE06 single points in our DFT code, with a search for lower electronic states (96 atoms): 32 s on one H100."]}